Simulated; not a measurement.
{"formula": "K2NaYF6", "space_group": "Fm-3m", "property": "dielectric response", "method": {"name": "r²SCAN perturbation theory, at 0 K", "program": "dft", "known_error": "In our tests against measurements, in r²SCAN, electronic permittivities of main-group and closed-shell compounds were typically 4% too high (65 crystals)."}, "notes": ["The indices and the reflectance, at normal incidence, hold well below the gap and above the vibrations, and the polarisability is by Clausius and Mossotti's relation.", "Tensors have x along a and y in the plane of a and b, and a Born tensor is that of the atom at its site's listed position, with a row for each direction of the field.", "The listed frequencies are harmonic, at Γ and transverse, with each degenerate set given once, and a negative one is imaginary. Stability away from Γ wasn't calculated.", "The remaining notes are on the crystal's structure and ground state.", "The gap of a halide in r²SCAN is typically 25 to 35% too narrow, by our tests."], "caution": "Some of these results are doubtful; see the notes after them.", "values": {"static_permittivity": null, "electronic_permittivity": 1.97, "ionic_permittivity": null, "refractive_index": 1.4, "principal_refractive_indices": [1.402, 1.402, 1.402], "birefringence": 0.0, "reflectance_below_the_gap": 0.028, "electronic_polarisability_Å3_per_formula_unit": 9.67, "static_permittivity_tensor": null, "electronic_permittivity_tensor": [[1.97, 0, 0], [0, 1.97, 0], [0, 0, 1.97]], "born_charges_e": [{"site": "K", "mean": 1.16}, {"site": "Na", "mean": 1.09}, {"site": "Y", "mean": 3.28}, {"site": "F", "mean": -1.12, "tensor": [[-1.56, 0, 0], [0, -0.9, 0], [0, 0, -0.9]]}], "infrared_active_frequencies_cm-1": [20, 173, 265, 449], "permittivity_that_each_adds": null, "other_optical_frequencies_cm-1": [-94, 45, 68, 207, 421, 519], "highest_polar_longitudinal_frequency_cm-1": 518}, "structure": {"cell": {"a": 8.727}, "sites": [["K", "8c", 0.25, 0.25, 0.25], ["Na", "4a", 0, 0, 0], ["Y", "4b", 0.5, 0.5, 0.5], ["F", "24e", 0.2536, 0, 0]], "relaxed_in": "r²SCAN", "starting_structure": "a calculated one from the Materials Project"}, "ground_state": {"method": "r²SCAN", "program": "dft", "energy_above_hull_meV_per_atom": 50, "magnetic_order": "none"}, "notes_on_the_results": {"notes": ["The static permittivity is too unsure to count as a result. A vibration at Γ is imaginary, at 94i cm⁻¹, so in r²SCAN the crystal would distort, unless zero-point motion or heat holds it. The ions' response holds only at a minimum. Moving the atoms along the vibration at 94i cm⁻¹ would lower the space group to I4/m, R-3 or C2/m, or further, depending on how its components are combined. As calculated, the static permittivity would be 159.", "The lowest optical vibration's kinetic energy is 100% F, and the highest one's 100% F.", "The structure's symmetry forbids piezoelectricity."]}, "run_times": {"this_property": ["r²SCAN DFPT Γ-point phonons, permittivity and Born charges with their ground state (10 atoms, 4×4×4 k-mesh, further k-points of its own for the field's response): 37 s on 4 vCPUs (AMD EPYC)."]}}